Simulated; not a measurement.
{"formula": "Mg2NiPdGa4", "space_group": "Amm2", "property": "electric field gradients and quadrupole couplings", "method": {"name": "r²SCAN", "program": "our DFT code", "known_error": "In our tests on 74 crystals, 83 quadrupole couplings of various elements lay typically 10% from the measured ones, and within 25% four times in five, though small ones can be far off."}, "notes": ["The gradients are for atoms at rest. Vzz is the tensor's principal value of largest size. A coupling is the size of eQVzz/h, for the isotope's tabulated quadrupole moment Q (Stone, IAEA, INDC(NDS)-0833, 2021). A site's number counts its element's sites in the structure's order.", "The gradient at Pd is what is left of large parts that cancel. In our repeats of gradients over 0.3 × 10²¹ V/m² that passed our other checks, our DFT code's and VASP's sizes differed by over a quarter at 3 of 36 sites of Pd and 12 of 55 of Pt.", "The gradient at Ni is less sure than the known error says. In our repeats of gradients over 0.3 × 10²¹ V/m² that passed our other checks, our DFT code's and VASP's sizes differed by over a quarter at 17 of 48 sites of Ni and 12 of 44 of Ir, against 4% of all others."], "caution": "Some of these results are doubtful; see the notes after them.", "values": {"sites": {"Mg1": {"Vzz_1e21_V_per_m2": 1.82, "asymmetry": 0.91, "isotope": "25Mg", "quadrupole_coupling_size_MHz": 8.78, "highest_NQR_line_MHz": 2.36}, "Mg2": {"Vzz_1e21_V_per_m2": -2.0, "asymmetry": 0.96, "isotope": "25Mg", "quadrupole_coupling_size_MHz": 9.61, "highest_NQR_line_MHz": 2.56}, "Ni": {"Vzz_1e21_V_per_m2": 1.25, "asymmetry": 0.3, "isotope": "61Ni", "quadrupole_coupling_size_MHz": 4.88, "highest_NQR_line_MHz": 2.48}, "Pd": {"Vzz_1e21_V_per_m2": 3.19, "asymmetry": 0.16, "isotope": "105Pd", "quadrupole_coupling_size_MHz": 51.0, "highest_NQR_line_MHz": 15.2}, "Ga1": {"Vzz_1e21_V_per_m2": 5.18, "asymmetry": 0.1, "Vzz_axis": "at 78° to its shortest bond (to Ni)", "isotope": "69Ga", "quadrupole_coupling_size_MHz": 21.4, "highest_NQR_line_MHz": 10.7}, "Ga2": {"Vzz_1e21_V_per_m2": 3.6, "asymmetry": 0.85, "Vzz_axis": "towards a neighbouring Ga", "isotope": "69Ga", "quadrupole_coupling_size_MHz": 14.9, "highest_NQR_line_MHz": 8.31}}}, "structure": {"cell": {"a": 7.139, "b": 3.948, "c": 9.14}, "sites": [["Mg", "2a", 0, 0, 0], ["Mg", "2b", 0.5, 0, 0.1375], ["Ni", "2a", 0, 0, 0.2838], ["Pd", "2b", 0.5, 0, 0.8503], ["Ga", "4c", 0.1857, 0, 0.7097], ["Ga", "4c", 0.2897, 0, 0.425]], "relaxed_in": "r²SCAN", "starting_structure": "a calculated one from the Open Quantum Materials Database"}, "ground_state": {"method": "r²SCAN", "program": "our DFT code", "energy_above_hull_meV_per_atom": 9, "magnetic_order": "none"}, "notes_on_the_results": {"notes": ["By Löwdin's projections, Ga1's p orbital along the axis of Vzz holds 0.79 electrons, and the two across it 0.90 each on average; Ga2's p orbital along the axis of Vzz holds 0.80 electrons, and the two across it 0.87 each on average. These counts move charge from anions to cations, so they compare only between sites with like neighbours, and to about 0.03 electron. In our tests an imbalance of under 0.2 electron followed the gradient poorly.", "At Mg1, Mg2, Ni and Pd, a coarser mesh of k-points may change the gradient by up to a quarter, or by 0.04 × 10²¹ V/m² where it is small.", "Where the asymmetry is near 1, Vzz's sign and axis say little."]}, "run_times": {"this_property": ["Our DFT code, r²SCAN single point with electric field gradients, 2 runs (8 atoms): 25 s (1,470 k-points) and 52 s (3,240 k-points) on 16 vCPUs (AMD EPYC).", "Our DFT code, r²SCAN single point (8 atoms, 800 k-points): 61 s on 4 vCPUs (AMD EPYC).", "Together these used 25 vCPU-minutes."]}}